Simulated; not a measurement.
{"formula": "Fe2Ni5Pt4", "space_group": "C2/m", "property": "magnetic ground state among collinear orders", "method": {"name": "r²SCAN", "program": "dft", "known_error": "On metals of V to Ni other than oxides and halides in our tests, it told rightly whether a magnet has a net moment or is an antiferromagnet in 82 of 96, made strong magnets' net moments 14% too large on average, and gave moments to 13 of 22 that have no magnetic order. Its competing phases and elements may have used any of our builds. Put on one zero, their energies agreed within 0.13 meV per atom in nine of ten, but about one magnetic run in fifty ended in another state."}, "notes": ["The moments are spins alone, and a site's is that within a sphere whose radius is about 0.4 of its atom's shortest bond.", "A label such as Ni1 counts that element's sites, in the structure's order.", "The values with spin–orbit coupling rest on a further run, with no atom moved and the spins started along c. All the others leave it out.", "Moments that are too large can reverse the polarisation's sign, as they do in iron.", "r²SCAN puts the magnetic metals Cr, Fe and Co too low in energy beside many of their compounds, so one that has been made can seem unstable, most of all where that element is among its competing phases.", "In our tests r²SCAN made most magnetic metals' net moments too large, a few by over half. A weak moment can be several times too large, and even a large one may not be real."], "caution": "Some of these results are doubtful; see the notes after them.", "values": {"magnetic_order": "ferromagnetic", "kind_of_order_is_decided_in_this_method": true, "net_moment_μB_per_formula_unit": 11.57, "magnetisation_T": 0.96, "site_moments_μB": {"Fe": 3.28, "Ni1": 0.87, "Ni2": 0.86, "Ni3": 0.88, "Pt1": 0.3, "Pt2": 0.33}, "spin_polarisation_at_fermi_level_percent": -58, "with_spin_orbit": {"sizes_of_spin_moments_μB": {"Fe": 3.27, "Ni": 0.85, "Pt": 0.3}, "net_spin_moment_μB_per_formula_unit": 11.35}, "without_it_on_the_same_k_points": {"sizes_of_spin_moments_μB": {"Fe": 3.27, "Ni": 0.86, "Pt": 0.3}, "net_spin_moment_μB_per_formula_unit": 11.43}, "list_of_orders": [{"order": "parallel spins", "energy_meV_per_magnetic_atom": 0}, {"order": "spins opposed in none of the Fe–Fe pairs at 2.83 Å, none at 4.39 Å and half at 5.24 Å", "energy_meV_per_magnetic_atom": 21}, {"order": "spins opposed in all of the Fe–Fe pairs at 2.83 Å, none at 4.39 Å and none at 5.24 Å", "energy_meV_per_magnetic_atom": 41}, {"order": "spins opposed in none of the Fe–Fe pairs at 2.83 Å, none at 4.39 Å and all at 5.24 Å", "energy_meV_per_magnetic_atom": 45}]}, "structure": {"cell": {"a": 13.42, "b": 3.725, "c": 5.767, "beta": 103.47}, "sites": [["Fe", "4i", 0.0984, 0, 0.4491], ["Ni", "2a", 0, 0, 0], ["Ni", "4i", 0.2719, 0, 0.3756], ["Ni", "4i", 0.3631, 0, 0.8102], ["Pt", "4i", 0.183, 0, 0.9036], ["Pt", "4i", 0.4584, 0, 0.2677]], "relaxed_in": "r²SCAN", "starting_structure": "a calculated one from the Alexandria database"}, "ground_state": {"method": "r²SCAN", "program": "dft", "energy_above_hull_meV_per_atom": 63}, "notes_on_the_results": {"notes": ["By their coarse meshes of k-points, the list's energies can be several meV off.", "The polarisation is averaged over about 0.1 eV, and is negative since it favours the minority spin.", "This is the lowest state found from 15 collinear starts. The list's distances and energies, per Fe or Ni atom, are from rougher runs with fewer k-points, on the structure relaxed from parallel spins. With the two compared states relaxed and with the full k-points, the best other state of short period (spins opposed in all of the pairs at 2.83 Å, none at 4.39 Å and none at 5.24 Å) lies 38 meV per Fe or Ni atom higher. An order that turns over less often, as with two layers up and two down, or unevenly, as with one spin in four, lies closer to parallel spins, at +21 meV per Fe or Ni atom in the rougher runs, but isn't counted as the best other state. The list leaves out further states, from +54 up."]}}